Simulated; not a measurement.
{"material": "amorphous SiO₂/largely crystalline HfO₂ with an oxide layer of 75% Th and 25% B", "family": "dipole layers between amorphous silica and largely crystalline hafnia", "design": {"dopant": "B", "codopant": "Th", "share": 75}, "added_cations_1e14_per_cm2": {"B": 1.81, "Th": 5.44}, "method": "Learned potentials made this structure. NEP89 quenched the two films, and PET-MAD relaxed them, and then, with every mass set to 25 u, melted the middle of the stack at 5000 K, held it at 3200 K for 4.5 ps, cooled it to 1400 K in 9 ps and then to 100 K, and relaxed it. r²SCAN at 500 eV (PAW, Γ point, dipole correction) then relaxed it for up to 12 steps, towards 0.12 eV/Å. Atoms tagged 0 stayed where the potentials put them, and those tagged 2 moved as one body. The undoped stacks' and crystalline oxides' values were calculated beforehand in the DFT code, with the same PAW files. A threshold shift is the vacuum step of a blank, which is the same stack with a layer of HfO₂, less this stack's.", "check_against_measurements": "This method missed its check: for six elements, differences between mean shifts were 0.32 V off, where 0.25 was allowed and predicting no change gives 0.44. That supports a large change's direction, and not its size. The other quantities are unchecked. No measured shift was compared for B. No measured shift was compared for Th.", "limits": "There is no silicon channel, gate metal or fixed charge, and the layer was put at the interface by hand. The potentials have no explicit long-range electrostatics. PET-MAD's energies favour large dipoles more than r²SCAN's do, so it probably exaggerates differences between layers. The slab's free faces can set its gap. The melt's height is fixed by an assumed volume for each oxide, which the added thickness mostly repeats.", "note": "This is one small glass. Its step scatters from glass to glass by 0.6 to 1.2 V, depending on the layer, so only the mean of many is a prediction. A state's shares are as the DFT code divides it among the atoms, and another division would give other shares.", "zero_of_the_shifts": "The blank only adds HfO₂ to HfO₂, which should shift nothing, yet its vacuum step lies 0.26 ± 0.05 V from that of the stack with no layer, for an unknown cause. So the zero of these shifts is unsure by about that much, and those from the blank were mostly more negative than the measured ones.", "threshold_shift_of_all_cells_V": {"mean": -0.376, "standard_error": 0.064, "cells": 128, "mean_from_the_stack_with_no_layer": -0.111}, "r2SCAN": {"vacuum_step_hafnia_less_silica_eV": -1.873, "slab_gap_eV": 3.753, "highest_filled_state_shares": {"O": 0.89, "Si": 0.01, "Hf": 0.01, "Th": 0.09, "B": 0.0}, "lowest_empty_state_shares": {"O": 0.38, "Si": 0.0, "Hf": 0.62, "Th": 0.0, "B": 0.0}, "threshold_shift_V": 0.096, "largest_force_left_eV_per_angstrom": 0.099, "dopants": {"B": {"effective_coordination_number": 2.96, "oxygen_bond_angstrom": 1.367, "share_of_its_oxygens_on_Si": 0.17, "share_of_its_oxygens_on_Hf": 0.67}, "Th": {"effective_coordination_number": 5.35, "oxygen_bond_angstrom": 2.334, "share_of_its_oxygens_on_Si": 0.33, "share_of_its_oxygens_on_Hf": 0.58}}, "Si_O_Si_bridges": 42, "oxygens_on_one_Si": 12, "O_O_bonds": 0}, "structure_from_the_learned_potentials": {"cell_angstrom": [10.5, 10.5, 30.0], "elements": "O O Si O Si Si Si O O O O Si O O O O O O O Si O Si O Si O Si Si O O Si O Si O O O O O Si O O Si O Si Si O O Si O O O O Si Si O O O Si O Si O O O O O O O O Si O Si Si O O O O O Hf O O Hf Hf Hf O O Hf O O O O O Hf O O Hf Hf Hf Hf O O O O O Hf O Hf O O O Hf O O O O O O O Hf Hf Hf Hf Hf O Hf Hf O O O O O O Hf O O Hf O O O Hf O O Hf O O O O Th O O O O O Th O O O O O O B Th B Th O O O Th Th", "tags": "10101110010010010110101010010010010000111011101000000100111001110110001011212111111121122221121212111121122121122222111111212111111121111221111111111111111111111111111", "positions_angstrom": [[3.502, 1.234, 10.018], [4.858, 1.587, 7.686], [6.087, 5.986, 10.193], [4.294, 5.002, 6.764], [9.168, 6.254, 10.957], [4.815, 0.614, 10.757], [1.637, 9.342, 11.71], [9.667, 4.363, 6.168], [8.791, 8.791, 8.312], [7.295, 7.991, 16.191], [9.619, 6.216, 7.832], [8.195, 3.984, 6.789], [7.923, 3.251, 11.008], [8.882, 0.385, 5.217], [7.023, 5.058, 6.433], [9.772, 4.882, 10.336], [2.601, 3.229, 5.952], [5.976, 3.272, 12.989], [3.012, 2.399, 13.556], [2.325, 1.642, 6.053], [2.366, 6.124, 16.128], [7.65, 1.052, 6.063], [9.616, 0.829, 12.314], [9.894, 7.629, 8.568], [10.365, 6.895, 14.964], [5.708, 5.776, 7.021], [1.197, 8.036, 6.292], [2.066, 10.435, 12.866], [0.794, 8.129, 7.89], [0.125, 5.529, 6.738], [7.585, 6.386, 10.579], [8.999, 10.402, 8.317], [2.305, 1.253, 7.656], [9.763, 4.301, 15.944], [0.942, 1.291, 5.31], [7.701, 0.554, 7.615], [5.988, 5.991, 8.608], [3.509, 1.893, 8.563], [8.922, 8.375, 18.123], [3.919, 0.311, 14.779], [6.369, 3.163, 11.429], [0.524, 9.231, 5.44], [10.064, 0.856, 10.798], [3.301, 0.812, 13.372], [5.068, 9.632, 10.093], [8.339, 3.732, 8.386], [4.164, 8.236, 10.023], [3.242, 3.494, 8.572], [4.696, 9.592, 7.129], [5.389, 7.23, 6.359], [7.774, 2.646, 6.01], [4.857, 0.524, 6.428], [4.173, 8.086, 7.036], [10.211, 2.349, 10.08], [3.883, 7.493, 8.53], [3.593, 0.827, 5.444], [9.064, 3.511, 9.884], [2.817, 8.633, 10.819], [6.837, 6.451, 16.44], [1.544, 5.079, 7.398], [6.196, 0.616, 5.529], [7.741, 5.51, 15.432], [5.926, 1.785, 10.652], [9.988, 7.42, 10.16], [0.556, 6.672, 5.671], [8.895, 0.266, 9.858], [4.995, 7.055, 10.805], [10.387, 0.167, 5.797], [2.803, 8.039, 6.176], [2.924, 4.26, 7.167], [1.898, 3.484, 14.149], [10.269, 0.291, 7.407], [5.101, 2.697, 21.452], [8.621, 1.015, 21.96], [6.168, 4.478, 22.959], [7.538, 6.502, 20.326], [1.893, 6.224, 23.936], [5.142, 6.236, 21.376], [5.939, 4.395, 19.605], [2.083, 6.29, 19.678], [5.483, 6.436, 19.279], [5.646, 2.39, 18.965], [1.625, 4.337, 18.373], [8.571, 8.004, 22.014], [9.578, 0.976, 23.714], [8.64, 0.547, 18.053], [2.809, 9.707, 22.15], [6.166, 0.978, 22.967], [8.364, 2.726, 24.061], [3.223, 7.976, 23.898], [7.056, 6.23, 22.341], [1.941, 3.487, 15.821], [7.442, 0.702, 14.219], [1.893, 9.722, 23.94], [4.085, 8.004, 22.13], [7.057, 2.727, 22.342], [4.177, 9.713, 19.274], [8.362, 6.22, 24.056], [2.93, 4.539, 20.461], [7.53, 2.501, 20.222], [6.348, 2.6, 17.235], [1.463, 7.425, 17.972], [9.58, 4.476, 23.701], [3.639, 7.462, 13.977], [0.234, 3.289, 17.326], [3.219, 0.974, 23.887], [0.142, 2.718, 22.998], [5.267, 6.473, 15.989], [7.056, 9.728, 22.344], [8.467, 4.465, 21.817], [2.699, 6.346, 22.079], [8.362, 9.722, 24.067], [0.141, 6.223, 23.0], [0.14, 9.722, 23.009], [6.166, 7.978, 22.968], [0.853, 4.471, 24.774], [4.133, 4.465, 22.09], [4.125, 0.925, 22.112], [7.206, 9.596, 17.854], [7.966, 4.539, 19.708], [3.394, 4.467, 16.914], [3.222, 9.7, 17.595], [9.578, 7.976, 23.71], [9.317, 8.119, 20.054], [3.221, 4.478, 23.886], [3.494, 7.861, 20.071], [3.842, 5.879, 18.354], [10.446, 9.791, 19.775], [3.423, 0.974, 20.101], [6.556, 7.012, 13.525], [1.634, 6.904, 14.078], [5.162, 9.697, 21.358], [0.853, 0.976, 24.783], [9.207, 0.91, 19.916], [0.236, 6.717, 20.19], [4.618, 4.011, 15.407], [1.86, 8.342, 15.805], [1.892, 2.723, 23.934], [0.852, 7.97, 24.781], [5.808, 0.38, 18.913], [2.322, 2.717, 19.822], [7.816, 9.727, 20.298], [0.485, 2.019, 19.434], [2.652, 2.614, 22.022], [9.681, 9.68, 15.365], [5.932, 1.914, 15.105], [7.959, 3.17, 15.009], [6.998, 5.897, 17.941], [4.52, 0.52, 12.339], [1.01, 8.162, 12.625], [6.018, 10.24, 16.354], [8.65, 7.814, 14.136], [2.344, 4.992, 13.615], [3.75, 2.888, 18.298], [5.648, 8.329, 18.507], [9.315, 6.439, 12.518], [5.653, 4.569, 10.881], [0.797, 10.274, 10.663], [8.497, 4.313, 15.488], [4.387, 8.818, 15.792], [1.879, 7.258, 16.705], [0.274, 9.728, 17.242], [9.244, 3.866, 18.496], [0.287, 1.406, 16.591], [0.471, 2.982, 13.689], [5.017, 5.605, 13.702], [9.506, 1.424, 14.406]]}, "structure_after_r2SCAN": {"cell_angstrom": [10.5, 10.5, 30.0], "elements": "O O Si O Si Si Si O O O O Si O O O O O O O Si O Si O Si O Si Si O O Si O Si O O O O O Si O O Si O Si Si O O Si O O O O Si Si O O O Si O Si O O O O O O O O Si O Si Si O O O O O Hf O O Hf Hf Hf O O Hf O O O O O Hf O O Hf Hf Hf Hf O O O O O Hf O Hf O O O Hf O O O O O O O Hf Hf Hf Hf Hf O Hf Hf O O O O O O Hf O O Hf O O O Hf O O Hf O O O O Th O O O O O Th O O O O O O B Th B Th O O O Th Th", "tags": "10101110010010010110101010010010010000111011101000000100111001110110001011212111111121122221121212111121122121122222111111212111111121111221111111111111111111111111111", "positions_angstrom": [[3.548, 1.218, 10.013], [4.858, 1.587, 7.686], [6.155, 5.97, 10.18], [4.294, 5.002, 6.764], [9.255, 6.194, 10.929], [4.899, 0.589, 10.678], [1.727, 9.335, 11.71], [9.667, 4.363, 6.168], [8.791, 8.791, 8.312], [7.582, 7.949, 16.16], [9.619, 6.216, 7.832], [8.195, 3.984, 6.789], [8.012, 3.23, 10.979], [8.882, 0.385, 5.217], [7.023, 5.058, 6.433], [9.869, 4.847, 10.272], [2.601, 3.229, 5.952], [6.101, 3.188, 12.93], [3.282, 2.339, 13.548], [2.325, 1.642, 6.053], [2.648, 6.049, 16.082], [7.65, 1.052, 6.063], [9.736, 0.848, 12.284], [9.894, 7.629, 8.568], [10.611, 6.81, 14.93], [5.708, 5.776, 7.021], [1.197, 8.036, 6.292], [2.19, 10.447, 12.839], [0.794, 8.129, 7.89], [0.125, 5.529, 6.738], [7.666, 6.323, 10.554], [8.999, 10.402, 8.317], [2.305, 1.253, 7.656], [9.97, 4.073, 15.865], [0.942, 1.291, 5.31], [7.701, 0.554, 7.615], [5.988, 5.991, 8.608], [3.509, 1.893, 8.563], [9.219, 8.334, 18.083], [4.123, 0.202, 14.716], [6.455, 3.123, 11.366], [0.524, 9.231, 5.44], [10.151, 0.84, 10.76], [3.488, 0.743, 13.331], [5.138, 9.614, 10.004], [8.339, 3.732, 8.386], [4.233, 8.223, 10.005], [3.242, 3.494, 8.572], [4.696, 9.592, 7.129], [5.389, 7.23, 6.359], [7.774, 2.646, 6.01], [4.857, 0.524, 6.428], [4.173, 8.086, 7.036], [10.283, 2.317, 10.005], [3.883, 7.493, 8.53], [3.593, 0.827, 5.444], [9.137, 3.482, 9.839], [2.911, 8.618, 10.841], [7.13, 6.404, 16.394], [1.544, 5.079, 7.398], [6.196, 0.616, 5.529], [8.052, 5.485, 15.394], [5.99, 1.78, 10.555], [10.02, 7.411, 10.156], [0.556, 6.672, 5.671], [8.944, 0.245, 9.868], [5.085, 7.057, 10.795], [10.387, 0.167, 5.797], [2.803, 8.039, 6.176], [2.924, 4.26, 7.167], [2.149, 3.42, 14.108], [10.269, 0.291, 7.407], [5.408, 2.617, 21.413], [8.944, 0.961, 21.921], [6.482, 4.401, 22.916], [7.839, 6.437, 20.29], [2.207, 6.147, 23.893], [5.451, 6.162, 21.345], [6.256, 4.329, 19.574], [2.37, 6.198, 19.614], [5.772, 6.364, 19.241], [5.958, 2.334, 18.9], [1.918, 4.288, 18.336], [8.89, 7.916, 21.977], [9.892, 0.898, 23.671], [8.905, 0.494, 18.026], [3.103, 9.625, 22.112], [6.48, 0.9, 22.923], [8.678, 2.648, 24.017], [3.536, 7.899, 23.854], [7.37, 6.153, 22.298], [2.2, 3.432, 15.783], [7.656, 0.644, 14.217], [2.207, 9.644, 23.896], [4.397, 7.926, 22.088], [7.37, 2.65, 22.298], [4.463, 9.638, 19.235], [8.676, 6.143, 24.013], [3.249, 4.464, 20.413], [7.851, 2.44, 20.178], [6.635, 2.556, 17.179], [1.756, 7.326, 17.938], [9.894, 4.399, 23.658], [3.868, 7.399, 13.941], [0.53, 3.212, 17.283], [3.532, 0.896, 23.844], [0.455, 2.641, 22.954], [5.557, 6.424, 15.946], [7.37, 9.65, 22.301], [8.788, 4.394, 21.787], [3.013, 6.256, 22.057], [8.675, 9.644, 24.024], [0.454, 6.146, 22.957], [0.454, 9.644, 22.966], [6.479, 7.9, 22.925], [1.167, 4.394, 24.731], [4.442, 4.391, 22.045], [4.435, 0.85, 22.068], [7.465, 9.551, 17.787], [8.281, 4.482, 19.664], [3.676, 4.398, 16.875], [3.49, 9.62, 17.578], [9.892, 7.899, 23.666], [9.616, 8.061, 20.006], [3.534, 4.4, 23.843], [3.796, 7.772, 20.037], [4.149, 5.804, 18.302], [10.741, 9.731, 19.734], [3.699, 0.892, 20.073], [6.777, 7.052, 13.542], [1.855, 6.85, 14.044], [5.458, 9.622, 21.328], [1.167, 0.899, 24.74], [9.507, 0.857, 19.868], [0.533, 6.652, 20.158], [4.876, 3.968, 15.35], [2.108, 8.261, 15.777], [2.206, 2.646, 23.891], [1.166, 7.893, 24.738], [6.096, 0.32, 18.892], [2.626, 2.646, 19.78], [8.12, 9.662, 20.299], [0.779, 1.961, 19.367], [2.955, 2.544, 21.986], [9.96, 9.658, 15.298], [6.126, 1.865, 15.031], [8.098, 3.17, 14.844], [7.276, 5.847, 17.895], [4.671, 0.434, 12.266], [1.109, 8.162, 12.65], [6.237, 10.191, 16.325], [8.902, 7.796, 14.082], [2.568, 4.934, 13.582], [4.046, 2.818, 18.263], [5.946, 8.269, 18.477], [9.438, 6.329, 12.49], [5.729, 4.553, 10.879], [0.871, 10.235, 10.649], [8.712, 4.239, 15.397], [4.652, 8.725, 15.741], [2.146, 7.169, 16.664], [0.553, 9.653, 17.179], [9.564, 3.846, 18.453], [0.566, 1.332, 16.549], [0.742, 2.889, 13.625], [5.27, 5.576, 13.654], [9.719, 1.408, 14.391]]}, "run_times": ["melt and quench of 2 cells with the learned potential PET-MAD, 64 runs (167 atoms): 2,367 to 5,486 s each on 4 vCPUs (AMD EPYC, Intel Xeon).", "r²SCAN relaxation, 128 runs (167 atoms): 151 to 1,305 s each on 16 vCPUs (AMD EPYC, Intel Xeon).", "HSE06 single point, 4 runs (167 atoms): 779 to 1,494 s each on 16 vCPUs (AMD EPYC, Intel Xeon)."]}